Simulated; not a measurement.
{"formula": "CaPb2UO6", "space_group": "P2_1/c", "property": "refractive index and optical absorption", "method": {"name": "r²SCAN by independent particles, moved to HSE06's gap, without excitons, local fields, phonons or spin–orbit coupling", "program": "dft", "known_error": "In our tests on 54 crystals with direct gaps over 1.2 eV, it missed the refractive index measured below the gap by 3% on average, while Abbe numbers were about a quarter too high, and absorption near the edge was often only half the measured."}, "notes": ["The onsets share the error of HSE06's gap. In our three tests on gaps that end in an empty f level, HSE06 without spin–orbit coupling lay 0 to 1.1 eV above the measured optical gap.", "The remaining notes are on the crystal's structure and ground state.", "Where empty 5f levels set the gap, that in r²SCAN can be far narrower than a hybrid functional's, and we haven't tested it against measurement.", "With spin–orbit coupling a gap in r²SCAN is usually too narrow, so it needn't be nearer the real one than the gap without."], "caution": "Some of these results are doubtful; see the notes after them.", "values": {"refractive_index_at_long_wavelengths": 2.2, "electronic_permittivity": 4.84, "refractive_index_at_589_nm": 2.27, "refractive_index_at_589_nm_by_polarisation": {"nearly perpendicular to the ab plane": 2.23, "along b": 2.27, "at 5° from a": 2.32}, "birefringence_at_long_wavelengths": 0.08, "birefringence_at_589_nm": 0.087, "abbe_number": 22, "onset_of_direct_absorption_at_1_per_μm_eV": 3.45, "onset_above_band_gap_eV": 0.15, "onset_of_direct_absorption_at_10_per_μm_eV": 4.41, "direct_absorption_at_589_nm_per_μm": 0, "efficiency_of_an_ideal_solar_cell_0.5_μm_thick_by_direct_absorption_percent": 1.5}, "structure": {"cell": {"a": 5.872, "b": 6.17, "c": 10.459, "beta": 123.87}, "sites": [["Ca", "2a", 0, 0, 0], ["Pb", "4e", 0.2437, 0.0493, 0.731], ["U", "2d", 0.5, 0, 0.5], ["O", "4e", 0.1674, 0.1692, 0.4771], ["O", "4e", 0.279, 0.727, 0.4518], ["O", "4e", 0.355, 0.0441, 0.2601]], "relaxed_in": "r²SCAN", "starting_structure": "a calculated one from the Materials Project"}, "ground_state": {"method": "r²SCAN", "program": "dft", "energy_above_hull_meV_per_atom": 61, "magnetic_order": "none"}, "notes_on_the_results": {"notes": ["Every transition is moved up by 1.38 eV, which makes the least direct gap 3.30 eV, as in HSE06. That is also its band gap.", "The transition across r²SCAN's least direct gap, at Γ, is forbidden or nearly so: its Kane energy 2|p|²/m is under 0.01 eV. The first transition at that point whose mean Kane energy is 1 eV or more lies 2.11 eV higher.", "The polarisations' onsets lie close together: their spread, from where one reaches 1 per μm to where all do, is 0.08 eV.", "Up to 10 eV, the mean ε₂, smoothed, has peaks of 0.64 at 3.8 eV, 2.1 at 4.7 eV and 8.4 at 7.7 eV.", "With an empty 5f shell, the real absorption can begin far under HSE06's gap. UO₃'s begins about 1 eV under it (Wei et al., Chem. Sci. 16, 6744, 2025), and uranyl salts absorb from 2.5 eV (Skrodzki et al., Sci. Rep. 8, 11629, 2018), though our HSE06 gives UO₂F₂ a gap of 5.0 eV. If p, d or f levels of Pb and uranium form a band edge, spin–orbit coupling mixes them, which can brighten a weak or forbidden transition, though not one that parity forbids. r²SCAN misplaces the f levels of uranium, so the transitions from or to them are unreliable.", "Spin–orbit coupling, which is left out, narrows the least direct gap by 0.21 eV, and may move the onsets by as much."]}, "run_times": {"this_property": ["HSE06 single point with band energies (20 atoms, 36 k-points, bands at 8 k-points): 3.6 min on 16 vCPUs (AMD EPYC).", "r²SCAN single point with independent-particle optics, 2 runs (20 atoms, 60 k-points): 68 s (1 k-point for the optics, 64 empty bands) and 21 min (99 empty bands) on 4 vCPUs (AMD EPYC).", "Together these used 2.4 vCPU-hours."]}}